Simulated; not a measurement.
{"formula": "TeO2", "space_group": "Pnma", "property": "phonon spectrum", "method": {"name": "harmonic phonons by finite displacements in r²SCAN+rVV10", "program": "Our DFT code for the forces and phonopy 4.13 for the interpolation, with our own scripts for the force constants and sums", "known_error": "In our tests of r²SCAN, 11 of 136 crystals with a measured structure had an imaginary mode, and in 7 crystals whose lowest mode was at 20i to 73i cm⁻¹, VASP's lay within 9 cm⁻¹ of it."}, "notes": ["The force constants are from frozen waves at 8 distinct wavevectors, on a superlattice that is at least 7 Å across.", "The LO–TO splitting is from Born charges and ε∞ found by perturbation theory in our DFT code with r²SCAN.", "The optical frequencies at Γ are without the shift of the longitudinal modes.", "The zone's boundary is listed only where a wave doubles the cell.", "The dispersion's lines are in the reciprocal axes of the conventional cell, and run from Γ up to the wave that doubles the primitive cell. A point with * is interpolated, which is least sure for the lowest branches, and can make a real mode imaginary. At ζ = 0 the longitudinal modes have their shift for that direction. On a superlattice under 10 Å across, a low mode with * can be off by half or more, as one was in our test of HfVGe. A mode with * that lies below the lowest calculated one may be the interpolation's own error.", "A negative frequency is an imaginary one.", "Wavevectors q are in the reciprocal axes of the conventional cell.", "The values leave out spin–orbit coupling.", "The remaining notes are on the crystal's structure and ground state.", "The gap in r²SCAN+rVV10 is typically 20 to 30% too narrow, by our tests."], "caution": "Some of these results are doubtful; see the notes after them.", "structure": {"cell": {"a": 5.367, "b": 3.901, "c": 8.111}, "sites": [["Te", "4c", 0.2408, 0.25, 0.0697], ["O", "4c", 0.3827, 0.25, 0.5123], ["O", "4c", 0.4177, 0.25, 0.875]], "relaxed_in": "r²SCAN+rVV10", "starting_structure": "a calculated one from the Alexandria database"}, "values": {"has_imaginary_modes": true, "most_imaginary_frequency_cm-1": -41, "most_imaginary_at": "q = (1/2, 0, 0)", "highest_frequency_cm-1": 807, "optical_frequencies_at_gamma_cm-1": [11, 42, 52, 53, 82, 93, 126, 142, 152, 170, 171, 208, 211, 250, 253, 313, 314, 321, 331, 346, 355, 364, 366, 507, 521, 616, 618, 716, 716, 718, 732, 742, 786], "highest_longitudinal_frequency_at_gamma_cm-1": 807, "frequencies_at_zone_boundary_cm-1": {"q = (1/2, 0, 0)": [-41, -41, 60, 60, 62, 62, 71, 71, 129, 129, 206, 206, 213, 213, 226, 226, 248, 248, 288, 288, 336, 336, 351, 351, 366, 366, 620, 620, 624, 624, 713, 713, 718, 718, 783, 783], "q = (1/2, 0, 1/2)": [-41, -41, 62, 62, 64, 64, 69, 69, 126, 126, 206, 206, 213, 213, 231, 231, 241, 241, 288, 288, 339, 339, 351, 351, 366, 366, 616, 616, 622, 622, 713, 713, 725, 725, 782, 782], "q = (0, 0, 1/2)": [-4, -4, 30, 30, 52, 52, 55, 55, 111, 111, 152, 152, 167, 167, 210, 210, 254, 254, 318, 318, 321, 321, 359, 359, 373, 373, 515, 515, 617, 617, 716, 716, 725, 725, 786, 786], "q = (0, 1/2, 0)": [51, 51, 72, 72, 87, 87, 127, 127, 181, 181, 186, 186, 214, 214, 220, 220, 257, 257, 263, 263, 366, 366, 378, 378, 474, 474, 476, 476, 672, 672, 677, 677, 747, 747, 751, 751], "q = (0, 1/2, 1/2)": [60, 60, 74, 74, 98, 98, 109, 109, 174, 174, 193, 193, 213, 213, 220, 220, 253, 253, 265, 265, 366, 366, 380, 380, 474, 474, 476, 476, 674, 674, 676, 676, 745, 745, 752, 752], "q = (1/2, 1/2, 1/2)": [66, 66, 66, 66, 128, 128, 128, 128, 171, 171, 171, 171, 212, 212, 212, 212, 291, 291, 291, 291, 334, 334, 334, 334, 489, 489, 489, 489, 677, 677, 677, 677, 747, 747, 747, 747], "q = (1/2, 1/2, 0)": [67, 67, 67, 67, 126, 126, 126, 126, 172, 172, 172, 172, 213, 213, 213, 213, 291, 291, 291, 291, 333, 333, 333, 333, 489, 489, 489, 489, 678, 678, 678, 678, 747, 747, 747, 747]}, "dispersion_cm-1": {"(ζ, 0, 0)": {"ζ = 0": [0, 0, 0, 11, 42, 52, 53, 83, 93, 126, 142, 170, 171, 208, 211, 233, 250, 253, 313, 314, 321, 331, 346, 355, 364, 396, 521, 616, 618, 646, 715, 716, 718, 732, 742, 807], "ζ = 1/4*": [-34, -34, 20, 58, 58, 65, 66, 77, 124, 141, 152, 171, 203, 208, 223, 237, 249, 251, 306, 309, 310, 326, 352, 357, 360, 388, 570, 618, 620, 641, 714, 715, 719, 720, 762, 800], "ζ = 1/2": [-41, -41, 60, 60, 62, 62, 71, 71, 129, 129, 206, 206, 213, 213, 226, 226, 248, 248, 288, 288, 336, 336, 351, 351, 366, 366, 620, 620, 624, 624, 713, 713, 718, 718, 783, 783]}, "(0, ζ, 0)": {"ζ = 0": [0, 0, 0, 11, 42, 52, 53, 82, 126, 142, 152, 170, 171, 208, 211, 250, 253, 308, 313, 314, 321, 331, 346, 355, 366, 507, 521, 616, 618, 620, 715, 716, 718, 732, 742, 786], "ζ = 1/6*": [-46, -45, 35, 59, 71, 82, 131, 131, 145, 148, 165, 181, 181, 210, 216, 219, 285, 286, 288, 296, 327, 336, 364, 381, 402, 499, 510, 565, 616, 653, 702, 703, 722, 734, 752, 782], "ζ = 1/4*": [-31, -29, 43, 79, 91, 95, 131, 155, 163, 163, 177, 179, 189, 190, 212, 218, 267, 268, 287, 294, 336, 350, 370, 387, 443, 490, 498, 536, 623, 664, 693, 695, 727, 736, 755, 776], "ζ = 1/2": [51, 51, 72, 72, 87, 87, 127, 127, 181, 181, 186, 186, 214, 214, 220, 220, 257, 257, 263, 263, 366, 366, 378, 378, 474, 474, 476, 476, 672, 672, 677, 677, 747, 747, 751, 751]}, "(0, 0, ζ)": {"ζ = 0": [0, 0, 0, 11, 43, 52, 53, 82, 93, 126, 142, 152, 171, 176, 208, 211, 250, 253, 313, 314, 321, 331, 355, 364, 366, 379, 507, 523, 616, 618, 715, 716, 718, 732, 786, 786], "ζ = 1/4*": [-5, 8, 16, 29, 39, 52, 52, 75, 99, 121, 145, 154, 168, 172, 209, 211, 252, 254, 315, 315, 320, 328, 356, 362, 369, 377, 510, 521, 616, 617, 716, 716, 720, 730, 786, 786], "ζ = 1/3*": [-6, 6, 21, 36, 39, 52, 52, 69, 102, 118, 148, 154, 167, 170, 209, 211, 253, 254, 316, 317, 319, 326, 357, 361, 370, 376, 511, 519, 616, 617, 716, 716, 722, 729, 786, 786], "ζ = 1/2": [-4, -4, 30, 30, 52, 52, 55, 55, 111, 111, 152, 152, 167, 167, 210, 210, 254, 254, 318, 318, 321, 321, 359, 359, 373, 373, 515, 515, 617, 617, 716, 716, 725, 725, 786, 786]}}, "density_of_states": {"bin_width_cm-1": 50, "percent_of_modes": [4, 9, 9, 10, 10, 9, 7, 7, 1, 5, 2, 1, 4, 4, 9, 5, 0], "percent_imaginary": 2.2}, "mean_frequency_cm-1": null, "zero_point_energy_meV_per_atom": null, "vibrational_entropy_J_per_K_mol_atoms": null, "isochoric_heat_capacity_J_per_K_mol_atoms": null}, "measured": ["Measured on TeO2 (P41212): highest zone-centre phonon 786 cm⁻¹ (at 85 K, by Raman scattering, on a single crystal).", "Measured on TeO2 (P43212): highest zone-centre phonon 786 cm⁻¹ (single crystal, 85 K, Raman scattering)."], "ground_state": {"method": "r²SCAN+rVV10", "program": "our DFT code", "energy_above_hull_meV_per_atom": 69, "magnetic_order": "none"}, "notes_on_the_results": {"notes": ["There are imaginary modes at 3 of the 8 wavevectors that were calculated. The lowest calculated mode is 41i cm⁻¹ at q = (1/2, 0, 0). It has 92% of its kinetic energy on Te, and moves the atoms mostly along b. Te moves furthest. So the crystal would distort at 0 K, unless zero-point motion prevents it. Heat can make such a structure stable, which harmonic phonons can't show.", "The sums over the modes don't count as values, since they need every mode to be real. With every imaginary mode, which is 2.2% of all, taken as a real one of the same size, the sums over the zone give a mean frequency of 340 cm⁻¹, a zero-point energy of 63.3 meV per atom, and at 298 K an entropy of 24.0 and a heat capacity of 19.3 J/(K·mol of atoms).", "The remaining notes are on the crystal's structure and ground state.", "The crystal lies 69 meV per atom above another structure of this formula, a measured one (COD 1530871) in space group P4_32_12, whose strongest bonds, judged by their lengths, form a three-dimensional network."]}, "run_times": {"this_property": ["Our DFT code, r²SCAN+rVV10 single point, 13 runs (12 atoms, 96 k-points): 10 to 21 s each on 4 vCPUs, summing to 3.1 min.", "Our DFT code, r²SCAN+rVV10 single point, 38 runs (24 atoms, 48 k-points): 8 to 16 s each on 16 vCPUs (AMD EPYC), summing to 7.3 min.", "Our DFT code, r²SCAN DFPT permittivity and Born charges with their ground state (12 atoms, 48 k-points, further k-points of its own for the field's response): 13 s on 16 vCPUs (AMD EPYC).", "phonopy, phonon spectrum and thermal properties from given force constants (12 atoms): 3 s on 4 vCPUs (AMD EPYC).", "phonopy, phonon density of states from given force constants (12 atoms): 2 s on 4 vCPUs (AMD EPYC).", "phonopy, phonon dispersion from given force constants (12 atoms): 1 s on 4 vCPUs (AMD EPYC).", "Together these used 2.2 vCPU-hours."]}}